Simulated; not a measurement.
{"formula": "Cs3PdAu2Br9", "space_group": "P-3m1", "property": "relaxed structure and formation energy", "method": {"name": "r²SCAN+rVV10", "program": "dft"}, "notes": ["A learned potential took the relaxation's first steps, and DFT finished it. No distortion of lower symmetry was looked for, except any that an order of spins or orbitals brings, so the crystal may be unstable against one.", "The values with spin–orbit coupling rest on a further run, with no atom moved. All the others leave it out.", "The hull is built from a list of measured and predicted phases of these elements, in the same method. Most of those were relaxed by a learned potential and then loosely by DFT, which in a few left the potential's cell as it was.", "In our tests the cohesive energies of 22 transition metals missed by 0.4 eV per atom on average, and a compound carries its elements' errors in proportion.", "The states at the Fermi level are averaged over about 0.1 eV.", "A label such as Cs1 counts that element's sites, in the structure's order.", "The formation energy is relative to bcc Cs, fcc Pd (ferromagnetic in r²SCAN+rVV10, unlike the real metal; the moments lower that metal by about 10 meV per Pd atom), fcc Au and solid Br₂.", "Our list of phases has no other structure of this formula, so none was compared."], "caution": "Some of these results are doubtful; see the notes after them.", "structure": {"cell": {"a": 7.528, "c": 9.198}, "sites": [["Cs", "1a", 0, 0, 0], ["Cs", "2d", "1/3", "2/3", 0.3326], ["Pd", "1b", 0, 0, 0.5], ["Au", "2d", "1/3", "2/3", 0.8294], ["Br", "3e", 0.5, 0, 0], ["Br", "6i", 0.1631, 0.8369, 0.6616]], "relaxed_in": "r²SCAN+rVV10", "before_relaxation": {"source": "a calculated one from the Alexandria database", "space_group": "P-3m1", "cell": {"a": 7.678, "c": 9.382}, "sites": [["Cs", "1a", 0, 0, 0], ["Cs", "2d", "1/3", "2/3", 0.333], ["Pd", "1b", 0, 0, 0.5], ["Au", "2d", "1/3", "2/3", 0.8297], ["Br", "3e", 0.5, 0, 0], ["Br", "6i", 0.1628, 0.8372, 0.6608]]}}, "values": {"formation_energy_eV_per_atom": -1.037, "energy_above_hull_meV_per_atom": 22, "cohesive_energy_eV_per_atom": 2.89, "band_gap_eV": 0.0, "states_at_fermi_level_per_eV_per_atom": 0.22, "unenhanced_sommerfeld_coefficient_mJ_per_K2_per_mol_of_atoms": 0.51, "density_g_per_cm3": 5.95, "volume_Å3_per_atom": 30.1, "magnetic_order": "none", "formation_energy_with_spin_orbit_eV_per_atom": -1.031, "band_gap_with_spin_orbit_eV": 0.0, "states_at_fermi_level_with_spin_orbit_per_eV_per_atom": 0.22, "dimensions_of_bonding": 3, "is_polar": false, "nearest_neighbours_Å": {"Pd–Br": 2.59, "Au–Br": 2.68, "Cs–Br": 3.75}, "neighbours": {"Cs1": "12 Br (6 at 3.76 and 6 at 3.77 Å) [CsBr₁₂ cuboctahedron]", "Cs2": "12 Br (6 at 3.75 and 6 at 3.76 Å) [CsBr₁₂ cuboctahedron]", "Pd": "6 Br at 2.59 Å [PdBr₆ octahedron]", "Au": "6 Br (3 at 2.68 and 3 at 2.70 Å) [AuBr₆ octahedron]", "Br1": "2 Au at 2.68 Å (180° apart) and 4 Cs (2 at 3.75 and 2 at 3.76 Å)", "Br2": "1 Pd at 2.59 Å, 1 Au at 2.70 Å (Pd–Br–Au 180°) and 4 Cs (1 at 3.75, 2 at 3.76 and 1 at 3.77 Å)"}, "lowest_mixture_of_other_formulas": [{"formula": "Cs2PdBr6", "space_group": "Fm-3m", "share_of_atoms": 0.6, "formation_energy_eV_per_atom": -1.194, "structure_is_from": "the Materials Project"}, {"formula": "CsAuBr3", "space_group": "I4/mmm", "share_of_atoms": 0.333, "formation_energy_eV_per_atom": -1.028, "structure_is_from": "the Materials Project"}, {"formula": "Au", "share_of_atoms": 0.067}], "energy_above_that_mixture_meV_per_atom": 22}, "notes_on_the_results": {"notes": ["Through its 6 Br, Pd shares corners with 6 Au. Through its 6 Br, Au shares corners with 3 Pd and 3 Au (Au–Br–Au 180°). That count leaves out Cs.", "No lower state came from starting with parallel or opposed spins.", "In our runs, under 1% of the halogen-rich crystals that began from a measured structure were metals without moments. So the real crystal may distort, split its valences or take moments, and have a gap, though HSE06 seldom opened one in such a metal's own structure."], "on_the_method": {"known_error": "On compounds with a large volume per atom in our tests, it missed measured formation enthalpies by 0.06 eV per atom and volumes by 1.7% on average. Its competing phases and elements may have used any of our builds. Put on one zero, their energies agreed within 0.13 meV per atom in nine of ten, but about one magnetic run in fifty ended in another state."}}, "run_times": {"relaxation_and_ground_state": ["The learned potential PET-MAD, first guess at the structure, which DFT may not use (15 atoms): 12 s on 4 vCPUs (Intel Xeon).", "r²SCAN+rVV10 single point, 2 runs (15 atoms): 19 s (4×4×4 k-mesh, light settings) and 20 s (18 k-points, spin-polarised) on 4 vCPUs (Intel Xeon).", "r²SCAN+rVV10 single point, 12 runs: from 7 s (15 atoms, 4×4×4 k-mesh, spin-polarised, light settings) to 38 s (30 atoms, 32 k-points, spin-polarised, light settings) on 16 vCPUs, summing to 4.6 min.", "r²SCAN+rVV10 relaxation (15 atoms, 100 k-points, 5 steps): 28 s on 16 vCPUs (Intel Xeon).", "r²SCAN+rVV10 single point with band energies (15 atoms, 135 k-points, bands at 84 k-points): 24 s on 16 vCPUs (Intel Xeon).", "r²SCAN+rVV10 single point with density of states (15 atoms, 4×4×4 k-mesh, 8×8×8 k-mesh for the density of states): 10 s on 16 vCPUs (Intel Xeon).", "r²SCAN+rVV10+SOC single point with density of states (15 atoms, 4×4×4 k-mesh, 8×8×8 k-mesh for the density of states): 45 s on 16 vCPUs (Intel Xeon).", "Together these used 1.8 vCPU-hours."]}}